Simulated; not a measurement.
{"formula": "LaY3Al8", "space_group": "P3m1", "property": "plasma frequency and Fermi velocity", "method": {"name": "r²SCAN", "program": "The DFT code and BoltzTraP2 26.3.1", "known_error": "In our tests on 28 metals, its plasma frequencies missed the measured ones by 13% in the median and were mostly too high, most of all in the magnets Fe and FeSn, at 1.7 and 2.6 times the measured."}, "notes": ["BoltzTraP2 interpolated the bands from 712 irreducible k-points. The sums over the Fermi surface are at 300 K, without spin–orbit coupling. The plasma frequency is Drude's, unscreened. All electrons are taken to have one mean free path λ, which isn't calculated. Correlations that make electrons heavier are left out."], "caution": "The crystal's structure or ground state is in some doubt; see the notes after the results.", "structure": {"cell": {"a": 5.579, "c": 9.261}, "sites": [["La", "1a", 0, 0, 0], ["Y", "1a", 0, 0, 0.3631], ["Y", "1b", "1/3", "2/3", 0.4977], ["Y", "1b", "1/3", "2/3", 0.8639], ["Al", "1c", "2/3", "1/3", 0.4346], ["Al", "1c", "2/3", "1/3", 0.9298], ["Al", "3d", 0.4965, 0.5035, 0.1879], ["Al", "3d", 0.8368, 0.1632, 0.6775]], "relaxed_in": "r²SCAN", "starting_structure": "a calculated one from the Alexandria database"}, "values": {"plasma_frequency_eV": 3.49, "rms_fermi_velocity_1e5_m_per_s": 4.17, "resistivity_times_mean_free_path_1e-16_ohm_m2": 18.7, "lowest_plasma_frequency_eV": 3.32, "highest_plasma_frequency_eV": 3.8, "resistivity_times_mean_free_path_along_best_axis_1e-16_ohm_m2": 16.7, "resistivity_times_mean_free_path_along_worst_axis_1e-16_ohm_m2": 20.0}, "ground_state": {"method": "r²SCAN", "program": "dft", "energy_above_hull_meV_per_atom": 28, "magnetic_order": "none"}, "notes_on_the_results": {"notes": ["The plasma frequency is 3.32 eV in the ab plane and 3.80 along c, with a root mean square of 3.49. On their own k-mesh, these sums have 0.56 states per eV and atom at the Fermi level.", "The resistivity times λ is 20.0 × 10⁻¹⁶ Ω m² in the ab plane and 16.7 along c, with a harmonic mean of 18.7.", "The remaining notes are on the crystal's structure and ground state.", "Another structure of this formula, one from Alexandria in space group R3m, lies 13 meV per atom below the crystal."]}, "run_times": {"this_property": ["r²SCAN single point with band energies, 7 runs (12 atoms, 240 k-points): from 10 s (bands at 44 k-points) to 23 s (bands at 712 k-points) on 16 vCPUs (AMD EPYC), summing to 1.8 min.", "BoltzTraP2, band interpolation and Boltzmann transport, 4 runs (12 atoms): from 2 s (5 bands, 44 irreducible k-points) to 6 s (6 bands, 294 irreducible k-points) on 4 vCPUs (AMD EPYC), summing to 16 s.", "Together these used 29 vCPU-minutes."]}}